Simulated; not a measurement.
{"formula": "MnPd2Pt8", "space_group": "C2/m", "property": "magnetic moments under pressure", "method": {"name": "r²SCAN, from cells of slightly less and more volume with the shape and atoms relaxed, at 0 K", "program": "dft", "known_error": "In our tests of r²SCAN on three strongly magnetic metals, the net moment's fall with pressure was within 12% of the measured one in two of them, but three times too small in YFe₂, and in 29 crystals whose d ln m/d ln V was 1 or more, another meta-GGA found no magnetic order in half, and typically differed by a factor of two in the rest."}, "notes": ["The values leave out spin–orbit coupling.", "The remaining notes are on the crystal's structure and ground state.", "r²SCAN can give a metal moments that are too large, or that the real one lacks, and can choose the wrong order."], "structure": {"cell": {"a": 14.175, "b": 3.904, "c": 6.22, "beta": 105.2}, "sites": [["Mn", "2a", 0, 0, 0], ["Pd", "4i", 0.2762, 0, 0.3675], ["Pt", "4i", 0.0901, 0, 0.4417], ["Pt", "4i", 0.1807, 0, 0.9123], ["Pt", "4i", 0.3664, 0, 0.8244], ["Pt", "4i", 0.4548, 0, 0.2727]], "relaxed_in": "r²SCAN", "starting_structure": "a calculated one from the Alexandria database"}, "values": {"log_moment_slope_with_log_volume": 0.51, "hydrostatic_bulk_modulus_GPa": 236}, "ground_state": {"method": "r²SCAN", "program": "dft", "energy_above_hull_meV_per_atom": 9, "magnetic_order": "antiferromagnetic"}, "notes_on_the_results": {"notes": ["With 2% less and more volume (steps of 0.02 in ln V), and the shape and atoms relaxed, in the same magnetic order, the pressure changes by +4.98 and −4.47 GPa, which is a bulk modulus of 236 GPa. Each 1% of volume changes a by 0.35%, b by 0.30% and c by 0.35%, and the angles too.", "The integral of the spin density's size, which is 0.49 μB per atom, changes by −1.03% when squeezed and by +1.00% when stretched, so d ln m/d ln V is 0.51."]}, "run_times": {"this_property": ["r²SCAN relaxation in a fixed cell, 9 runs (22 atoms, 300 k-points, spin-polarised): from 71 s (2 steps) to 2.3 min (3 steps) on 16 vCPUs (AMD EPYC), summing to 15 min."]}}